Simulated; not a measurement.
{"formula": "ZnGa6Sn2", "space_group": "C2/m", "property": "relaxed structure and formation energy", "method": {"name": "r²SCAN", "program": "dft", "known_error": "On alloys and other crystals with few anions or none in our tests, it missed measured formation enthalpies by 0.05 eV per atom and volumes by 1.5% on average. Its competing phases and elements may have used any of our builds. Put on one zero, their energies agreed within 0.13 meV per atom in nine of ten, but about one magnetic run in fifty ended in another state."}, "notes": ["The values with spin–orbit coupling rest on a further run, with no atom moved. All the others leave it out.", "The hull is built from a list of measured and predicted phases of these elements, in the same method. Most of those were relaxed by a learned potential and then loosely by DFT, which in a few left the potential's cell as it was.", "The states at the Fermi level are averaged over about 0.1 eV.", "A label such as Ga1 counts that element's sites, in the structure's order.", "The formation energy is relative to hcp Zn, α-Ga and grey Sn.", "Our list of phases has no other structure of this formula, so none was compared.", "r²SCAN puts grey tin, the reference for Sn, about 0.1 eV per atom too far below white tin, the metal (against the real difference in Mehl et al., arXiv:2010.07168). So a metal's formation energy can be about 0.1 eV too high for each Sn atom, as our fit to measured intermetallics also finds, with a wide scatter. That changes its energy above the hull only where elemental Sn is a competing phase."], "values": {"formation_energy_eV_per_atom": 0.136, "energy_above_hull_meV_per_atom": 136, "cohesive_energy_eV_per_atom": 2.64, "band_gap_eV": 0.0, "states_at_fermi_level_per_eV_per_atom": 0.4, "unenhanced_sommerfeld_coefficient_mJ_per_K2_per_mol_of_atoms": 0.95, "density_g_per_cm3": 6.14, "volume_Å3_per_atom": 21.68, "magnetic_order": "none", "formation_energy_with_spin_orbit_eV_per_atom": 0.137, "band_gap_with_spin_orbit_eV": 0.0, "states_at_fermi_level_with_spin_orbit_per_eV_per_atom": 0.4, "dimensions_of_bonding": 3, "is_polar": false, "nearest_neighbours_Å": {"Zn–Ga": 2.57, "Ga–Sn": 2.84}, "neighbours": {"Zn": "8 Ga (4 at 2.57 and 4 at 2.64 Å) [cube]", "Ga1": "2 Zn at 2.64 Å, 2 Sn at 2.89 Å and 5 Ga (2 at 2.96, 1 at 2.98 and 2 at 3.03 Å)", "Ga2": "1 Zn at 2.57 Å, 4 Ga at 2.69 to 3.10 Å and 3 Sn (1 at 2.84, 1 at 2.95 and 1 at 2.97 Å)", "Sn": "8 Ga at 2.84 to 2.97 Å [distorted cube]"}, "lowest_mixture_of_other_formulas": [{"formula": "Ga", "share_of_atoms": 0.667}, {"formula": "Sn", "share_of_atoms": 0.222}, {"formula": "Zn", "share_of_atoms": 0.111}], "energy_above_that_mixture_meV_per_atom": 136}, "structure": {"cell": {"a": 13.092, "b": 6.931, "c": 4.369, "beta": 100.09}, "sites": [["Zn", "2a", 0, 0, 0], ["Ga", "4h", 0, 0.215, 0.5], ["Ga", "8j", 0.1585, 0.2237, 0.094], ["Sn", "4i", 0.3367, 0, 0.4227]], "relaxed_in": "r²SCAN", "before_relaxation": {"source": "a calculated one from the Alexandria database", "space_group": "C2/m", "cell": {"a": 14, "b": 6.665, "c": 4.456, "beta": 99.64}, "sites": [["Zn", "2a", 0, 0, 0], ["Ga", "4h", 0, 0.228, 0.5], ["Ga", "8j", 0.1562, 0.2228, 0.0964], ["Sn", "4i", 0.3306, 0, 0.4064]]}}, "notes_on_the_results": {"notes": ["DFT reaches this structure both by itself and after a learned potential has taken the relaxation's first steps. No distortion of lower symmetry was looked for, except any that an order of spins or orbitals brings, so the crystal may be unstable against one.", "No moments survive from a start with parallel spins."]}, "run_times": {"relaxation_and_ground_state": ["The learned potential PET-MAD, first guess at the structure, which DFT may not use (9 atoms): 12 s on 4 vCPUs (Intel Xeon).", "r²SCAN single point, 4 runs (9 atoms): from 10 s (48 k-points, spin-polarised) to 13 s (192 k-points, light settings) on 4 vCPUs (AMD EPYC), summing to 47 s.", "r²SCAN single point, 4 runs (9 atoms): from 7 s (192 k-points, spin-polarised, light settings) to 10 s (480 k-points) on 16 vCPUs, summing to 34 s.", "r²SCAN relaxation, 5 runs (9 atoms): from 10 s (75 k-points, 6 steps) to 42 s (480 k-points, 11 steps) on 16 vCPUs, summing to 2.5 min.", "r²SCAN single point with band energies (9 atoms, 224 k-points, bands at 338 k-points): 16 s on 16 vCPUs (AMD EPYC).", "r²SCAN single point with density of states (9 atoms, 100 k-points, 800-point k-mesh for the density of states): 14 s on 16 vCPUs (Intel Xeon).", "r²SCAN+SOC single point with density of states (9 atoms, 100 k-points, 800-point k-mesh for the density of states): 31 s on 16 vCPUs (AMD EPYC).", "Together these used 68 vCPU-minutes."]}}